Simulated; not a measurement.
{"formula": "MgHfN2", "space_group": "R-3m", "property": "elastic stiffness", "method": {"name": "r²SCAN, from the stresses under strains of about 1% with the atoms relaxed, at 0 K", "program": "dft", "known_error": "In our tests of r²SCAN on semiconductors and insulators without moments, the bulk modulus was typically 6% from the measured one (167 crystals), and the shear modulus 4%, mostly too high (57)."}, "notes": ["The constants are the independent ones, in Voigt's notation, with x along a and y in the plane of a and b.", "The first three moduli are a polycrystal's, as Hill's means of Reuss's and Voigt's bounds, and they give the sound speeds and the Debye temperature. The hydrostatic bulk modulus is a single crystal's, in the limit of zero pressure. The minimum conductivity is Cahill's estimate of what vibrations alone would carry in the same solid fully disordered, at high temperature, and isn't the crystal's.", "An elastically stable crystal can still have unstable vibrations.", "The values leave out spin–orbit coupling.", "The remaining notes are on the crystal's structure and ground state.", "The gap in r²SCAN is typically 20 to 30% too narrow, by our tests."], "values": {"bulk_modulus_GPa": 197, "shear_modulus_GPa": 144, "young_modulus_GPa": 347, "poisson_ratio": 0.21, "elastically_stable": true, "elastic_constants_GPa": {"C11": 471, "C12": 99.2, "C13": 65.5, "C33": 384, "C44": 107, "C14": -35.1}, "density_g_per_cm3": 8.54, "hydrostatic_bulk_modulus_GPa": 195, "bulk_modulus_bounds_GPa": [195, 198], "shear_modulus_bounds_GPa": [135, 153], "universal_anisotropy_index": 0.68, "bulk_over_shear_modulus": 1.37, "young_moduli_along_x_y_z_GPa": [426, 426, 369], "linear_compressibilities_along_x_y_z_per_TPa": [1.51, 1.51, 2.09], "longitudinal_sound_speed_km_per_s": 6.75, "transverse_sound_speed_km_per_s": 4.11, "mean_sound_speed_km_per_s": 4.53, "debye_temperature_K": 603, "minimum_lattice_thermal_conductivity_W_per_m_K": 1.7}, "structure": {"cell": {"a": 3.182, "c": 15.351}, "sites": [["Mg", "3a", 0, 0, 0], ["Hf", "3b", 0, 0, 0.5], ["N", "6c", 0, 0, 0.2456]], "relaxed_in": "r²SCAN", "starting_structure": "a calculated one from the Alexandria database"}, "ground_state": {"method": "r²SCAN", "program": "dft", "energy_above_hull_meV_per_atom": 13, "magnetic_order": "none"}, "notes_on_the_results": {"notes": ["The remaining notes are on the crystal's structure and ground state.", "The crystal lies 13 meV per atom above another structure of this formula, one built by analogy with a form of MgZrN₂, in space group I4_1/amd."]}, "run_times": {"this_property": ["r²SCAN relaxation in a fixed cell for the elastic constants, 4 runs (4 atoms, 500 k-points, 3 steps): 12 to 14 s each on 4 vCPUs (AMD EPYC), summing to 52 s."]}}